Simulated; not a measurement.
{"formula": "BaAg5In7", "space_group": "Imm2", "property": "orbital make-up of the electronic states", "method": {"name": "r²SCAN, with Löwdin's projections of the states", "program": "our DFT code", "known_error": "In our tests on 61 crystals, our DFT code and VASP agreed within 0.05 eV on a centre and 1 point on a share nine times in ten, but another choice of orbitals often changes a share by 10 to 60% of itself, and typically moves a centre by 0.1 eV, or by 0.3 for an early metal's d and 0.7 for a metal's p."}, "notes": ["Our DFT code projects the states on free atoms' orbitals, made orthogonal by Löwdin's method, and our own script averages over energy, so counts and shares are approximate.", "A shell's centre is the mean energy of the middle 80% of its filled states, over all its element's atoms, and its marks are the means around their 10% and 90% points. Its count includes its share of the bonds, so a formally empty shell has one too.", "Energies are from the Fermi level, and states are counted down to −12 eV, or −17 for Ba 5p, In 5s and In 5p. A shell may have gaps between its marks, so its centre is a mean and needn't be a level. Weight in a distant band can pull a mark far out, and the centre too.", "Densities of states are of both spins, and are converged to about 5%, except beside narrow peaks and in dips. Those at the Fermi level are averaged over about 0.1 eV, so beside a steep edge they take in its tail.", "The rest of the states lies in shells that aren't named, such as most elements' outer s, or in no orbital, as between the atoms. Most metals' empty p shells aren't projected on, so their neighbours' counts and shares take in part of that weight.", "The empty d shell of Ba is projected on for the shares, and not for the counts.", "The d shell of Ba is wide enough to take in part of the neighbours' states, so its weight at the Fermi level can be too high.", "These states are calculated without spin–orbit coupling, which would split Ba 5p and In 5p."], "structure": {"cell": {"a": 5.878, "b": 10.063, "c": 9.997}, "sites": [["Ba", "2a", 0, 0, 0], ["Ag", "2b", 0, 0.5, 0.2757], ["Ag", "8e", 0.2482, 0.2471, 0.7485], ["In", "2a", 0, 0, 0.351], ["In", "2a", 0, 0, 0.6515], ["In", "2b", 0, 0.5, 0.7289], ["In", "4d", 0, 0.288, 0.4932], ["In", "4d", 0, 0.3495, 0.0085]], "relaxed_in": "r²SCAN", "starting_structure": "a calculated one from the Alexandria database"}, "values": {"filled_shells": {"Ba 5p": {"electrons_per_atom": 5.9, "centre_eV": -13.81, "lower_mark_eV": -13.9, "upper_mark_eV": -13.1}, "Ag 4d": {"electrons_per_atom": 9.8, "centre_eV": -5.22, "lower_mark_eV": -6.2, "upper_mark_eV": -4.2}, "In 5s": {"electrons_per_atom": 1.3, "centre_eV": -5.4, "lower_mark_eV": -8.6, "upper_mark_eV": -1.4}, "In 5p": {"electrons_per_atom": 2.2, "centre_eV": -3.25, "lower_mark_eV": -7.5, "upper_mark_eV": -0.6}}, "states_at_the_fermi_level_per_eV_per_atom": 0.3, "mean_states_per_eV_per_atom_in_ranges_from_the_fermi_level": {"−1.5 to 0 eV": 0.36, "−0.3 to 0 eV": 0.29, "0 to 0.3 eV": 0.31, "0 to 1.5 eV": 0.33}, "shares_at_the_fermi_level_percent": {"In 5p": 55, "In 5s": 16, "Ba 5d": 11, "Ag 4d": 6, "the rest": 12}, "states_at_the_fermi_level_per_eV_per_atom_of_its_element": {"Ba 5d": 0.45, "Ag 4d": 0.045, "In 5s": 0.092, "In 5p": 0.31}}, "ground_state": {"method": "r²SCAN", "program": "our DFT code", "energy_above_hull_meV_per_atom": 26, "magnetic_order": "none"}, "notes_on_the_results": {"notes": ["Within 1.5 eV of the Fermi level the density of states, per eV and atom and averaged over about 0.1 eV, is highest (0.51) at −1.20 eV. Within 1.5 eV of the Fermi level it is lowest (0.28) at +0.45 eV."]}, "run_times": {"this_property": ["Our DFT code, r²SCAN single point with density of states, 2 runs (13 atoms, 7×7×7 k-mesh, 13×13×13 k-mesh for the density of states): 2.0 to 2.3 min each on 16 vCPUs (AMD EPYC).", "Of these, the runs added for the analysis of the shells (methods run: r²SCAN) used 32 vCPU-minutes.", "Of these, the runs added for the analysis of the Fermi level (methods run: r²SCAN) used 37 vCPU-minutes.", "A calculation may also rest on runs that weren't added for it."]}}